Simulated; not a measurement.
{"series": "As in place of the Si on the dangling bonds in a stack of SiO₂ on strained Si₀.₇₅Ge₀.₂₅(001)", "what_changes": "the site", "about": "These values are gathered from the members' own records, and the series may have further members that aren't given here. A pair of members is compared in the methods that have both. The methods disagree on it if two put it in opposite orders, each by more than any stated margin, and it's otherwise too close to tell if one is within that margin. Signs are counted likewise. A percentage is null where the mean size is within the margin. Agreement between methods doesn't show that they're right.", "quantities": [{"quantity": "the energy that passivation takes up, in eV, with atoms exchanged with their elements and the Fermi level at mid-gap in Si₀.₇₅Ge₀.₂₅", "methods_and_checks": ["Plane-wave PAW DFT, with waves that fade out about a cutoff of 510 eV and end at 561, the one k-point (¼, ¼, ¼) and 0.01 eV of Gaussian smearing. The meta-GGA r²SCAN and the screened hybrid HSE06 each relaxed all the atoms, at a fixed lattice. The learned potential PET-MAD proposed the forms. Each defect is in its lowest held charge, and a group such as OH is whole unless a note says otherwise. A layer's band edges are calculated apart, in the same functional on a k-mesh, and lined up by the potential at its inner atoms. They are the bulk material's, and lack a thin layer's confinement, though a monolayer's are those of the lone sheet. A crystal's have r²SCAN's shift from spin–orbit coupling, which nothing else has, and a glass's lie in the tails of its bands. Against 10 measured activation energies of H₂'s reaction with dangling bonds and of the H's loss, with zero-point terms, HSE06 was 0.35 eV off on average (16% of their size). That missed our marks, but beat predicting no change between like cases. The others' mean misses were: HISS 0.36 eV (17%), r²SCAN 0.39 eV (18%). At the Si and Ge of a channel, its barriers counted from H₂ in the gas were on average 0.33 eV too low (21%), and its energies to free an H atom 0.48 eV too high (18%). Some of the measured barriers count from H₂ dissolved in the oxide, which could move that first error by 0.1 eV (6%) either way. Those are all in Si, SiGe, SiC or SiO₂, and no other material's, passivant's or step's energy was checked. r²SCAN's anharmonic X–H stretches were on average 2.6% from 12 measured ones, some of them on free surfaces. That failed our check, as it did no better between like cases than predicting no change. Against 10 measured levels of dangling bonds at Si and SiC under SiO₂, HSE06 was 0.58 eV off on average (28% of the gap). That failed our check, as it did no better between like cases than predicting no change. On Si its +1/0 levels were on average 0.31 eV too low (28%), and its 0/−1 levels 0.13 eV too high (12%). On SiC those of a C adatom over a second-layer C, which may not be the measured centre, were 2.01 eV too high (62%). Against 46 measured levels of main-group defects in bulk crystals, placed in the middle of such stacks' channels, HSE06 gave a value for 43, and was 0.13 eV off on average (7% of the gap). That missed our marks, but beat predicting no change between like cases. Against 24 measured levels of transition metals placed likewise, HSE06 was 0.18 eV off on average (13% of the gap). That passed our check. Against 9 measured levels in insulators, which are less surely assigned, HSE06 gave a value for 7, and was 0.54 eV off on average (8% of the insulator's calculated gap), mostly too low. That missed our marks, but beat predicting no change between like cases. Against 36 measured valence offsets at insulators, HSE06 was 0.73 eV off on average (36% of their size), mostly too low. That missed our marks, but beat predicting no change between like cases. HSE06's isotropic hyperfine couplings were a median of 22% from 9 measured ones. That missed our marks, but beat predicting no change between like cases. On SiO₂ on strained Si₀.₇₅Ge₀.₂₅(001): The disorder of so small a cell leaves a built-in field of about 0.5 V/nm in the film, in HSE06, which shifts its levels with depth. The alloy's order has two planes of pure Si and two of half Ge in turn, which a trend with depth will follow. The three planes beside interface 2 have no Ge."], "members": [{"member": "a dangling bond on Si, backed by three O, at H113, 3.6 Å into the amorphous SiO₂ from interface 2, strained Si₀.₇₅Ge₀.₂₅(001) under SiO₂", "note": "Bare: In r²SCAN the search found a lower electronic state for charge −1, whose energy is given without a relaxation of its own. Bare: In charge 0 the atoms ended in different forms in HSE06 and r²SCAN, so part of their difference is one of structure.", "HSE06": 1.78, "HISS": 1.99, "r²SCAN": 1.96}, {"member": "a dangling bond on Si, backed by three Si, at H110, 0.8 Å into the Si₀.₇₅Ge₀.₂₅ from interface 2, strained Si₀.₇₅Ge₀.₂₅(001) under SiO₂", "HSE06": -1.37, "HISS": -1.43, "r²SCAN": -1.34}, {"member": "a dangling bond on Si, backed by two Si and one Ge (a centre of the Pb family), at H106, 0.9 Å into the Si₀.₇₅Ge₀.₂₅ from interface 1, strained Si₀.₇₅Ge₀.₂₅(001) under SiO₂", "HSE06": -1.51, "HISS": -1.57, "r²SCAN": -1.46}, {"member": "a dangling bond on Si, backed by two Si and one Ge (a model of the Pb1 centre), at H109, 1.0 Å into the Si₀.₇₅Ge₀.₂₅ from interface 1, strained Si₀.₇₅Ge₀.₂₅(001) under SiO₂", "HSE06": -1.41, "HISS": -1.49, "r²SCAN": -1.35}, {"member": "a dangling bond on Si, backed by two Si and one O, at H111, 0.8 Å into the Si₀.₇₅Ge₀.₂₅ from interface 2, strained Si₀.₇₅Ge₀.₂₅(001) under SiO₂", "HSE06": 0.01, "HISS": 0.07, "r²SCAN": 0.06}], "agreement": {"margin": 0.05, "all methods": {"on_each_member's_sign": {"agree": 4, "disagree": 0, "too_close_to_tell": 1}, "on_each_pair's_order": {"agree": 9, "disagree": 0, "too_close_to_tell": 1}}, "HISS against HSE06": {"on_each_member's_sign": {"agree": 4, "disagree": 0, "too_close_to_tell": 1}, "on_each_pair's_order": {"agree": 9, "disagree": 0, "too_close_to_tell": 1}, "mean_difference": 0.014, "mean_absolute_difference_as_percent_of_the_mean_size": 7.7, "mean_absolute_difference_in_changes_between_members_as_percent_of_their_mean_size": 8.8}, "r²SCAN against HSE06": {"on_each_member's_sign": {"agree": 4, "disagree": 0, "too_close_to_tell": 1}, "on_each_pair's_order": {"agree": 9, "disagree": 0, "too_close_to_tell": 1}, "mean_difference": 0.074, "mean_absolute_difference_as_percent_of_the_mean_size": 6.1, "mean_absolute_difference_in_changes_between_members_as_percent_of_their_mean_size": 3.9}}}]}